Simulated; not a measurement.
{"formula": "Ba3Fe2SnO9", "space_group": "P-3m1", "property": "band gap", "method": {"name": "HSE06, without phonons or spin–orbit coupling", "program": "dft", "known_error": "In our tests HSE06 and r²SCAN disagreed on which magnets are half-metals, as on Co₂MnSi and Co₂FeSi, and we have no test of one spin's gap against measurement."}, "notes": ["HSE06 exaggerates a metal's splitting of the spins, and can make a half-metal of one that really has no such gap, or no moments.", "The calculation keeps the crystal's symmetry, so it could miss a gap that needs orbitals or charges to order, or atoms to pair.", "The remaining notes are on the crystal's structure and ground state.", "r²SCAN+U can choose the wrong magnetic order, or give one to a crystal that really has none."], "caution": "The crystal's structure or ground state is in some doubt; see the notes after the results.", "values": {"band_gap_eV": 0.0, "gap_of_one_spin_eV": 2.76, "sizes_of_the_largest_moments_within_atomic_spheres_μB": {"Fe": 3.64}}, "structure": {"cell": {"a": 5.692, "c": 6.957}, "sites": [["Ba", "1a", 0, 0, 0], ["Ba", "2d", "1/3", "2/3", 0.3288], ["Fe", "2d", "1/3", "2/3", 0.8351], ["Sn", "1b", 0, 0, 0.5], ["O", "3e", 0.5, 0, 0], ["O", "6i", 0.1706, 0.8294, 0.6725]], "relaxed_in": "r²SCAN+U (U = 2.5 eV on Fe)", "starting_structure": "a calculated one from the Alexandria database"}, "ground_state": {"method": "r²SCAN+U", "program": "dft", "energy_above_hull_meV_per_atom": 51, "band_gap_eV": 0.0, "band_gap_with_spin_orbit_eV": 0.0, "magnetic_order": "ferromagnetic"}, "notes_on_the_results": {"notes": ["It is a half-metal in HSE06: the minority spin has a gap of 2.76 eV, with the Fermi level about 0.4 eV above the gap's lower edge.", "In r²SCAN+U it isn't a half-metal.", "The remaining notes are on the crystal's structure and ground state.", "The ground state's Fermi level lies about 1.4 eV below a gap of about 0.4 eV, with 2 holes between them for every 15 atoms.", "The crystal comes out as a metal with its U, which suits insulators: a U favours moments, and an order of charges or orbitals that would open a gap can be missed."]}, "run_times": {"this_property": ["HSE06 single point with band energies, 2 runs (15 atoms, 100 k-points, bands at 8 k-points, spin-polarised): 6.8 to 8.2 min each on 16 vCPUs (AMD EPYC).", "PBEsol+U single point, 2 runs (15 atoms, 18 k-points, spin-polarised): 12 s each on 4 vCPUs (AMD EPYC).", "PBEsol+U search for the lowest filling of the orbitals (15 atoms, 18 k-points, spin-polarised, light settings): 8 s on 4 vCPUs (AMD EPYC).", "Together these used 4.0 vCPU-hours."]}}